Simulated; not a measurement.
{"formula": "VSi2O6", "space_group": "C2/c", "property": "refractive index and optical absorption", "method": {"name": "r²SCAN+U by independent particles, moved to HSE06's gap, without excitons, local fields, phonons or spin–orbit coupling", "program": "dft", "known_error": "We have no test on magnets, and in our tests on 54 other crystals with direct gaps over 1.2 eV, it missed the refractive index measured below the gap by 3% on average."}, "notes": ["The onsets share the error of HSE06's gap. In our tests on seven magnetic oxides of Ti or V, HSE06's gap was 0.9 to 2.2 eV wider than the measured one.", "Coordinates of k are in the reciprocal axes of the conventional cell.", "The remaining notes are on the crystal's structure and ground state.", "r²SCAN+U can choose the wrong magnetic order, or give one to a crystal that really has none.", "A U can give moments to a compound with one d electron that really has none, as it does the metal SrVO₃, and VO₂, whose ions really pair."], "caution": "Some of these results are doubtful; see the notes after them.", "structure": {"cell": {"a": 9.466, "b": 8.678, "c": 5.3, "beta": 110}, "sites": [["V", "4e", 0, 0.1018, 0.25], ["Si", "8f", 0.1999, 0.415, 0.2479], ["O", "8f", 0.1149, 0.0703, 0.6359], ["O", "8f", 0.1366, 0.2407, 0.2214], ["O", "8f", 0.1406, 0.4929, 0.9556]], "relaxed_in": "r²SCAN+U (U = 1 eV on V)", "starting_structure": "a calculated one from the Alexandria database"}, "values": {"refractive_index_at_long_wavelengths": 1.86, "electronic_permittivity": 3.46, "refractive_index_at_589_nm": 1.93, "refractive_index_at_589_nm_by_polarisation": {"perpendicular to the ab plane": 1.88, "along b": 1.93, "along a": 1.98}, "birefringence_at_long_wavelengths": 0.087, "birefringence_at_589_nm": 0.103, "abbe_number": null, "onset_of_direct_absorption_at_1_per_μm_eV": 2.65, "onset_above_band_gap_eV": 0.03, "onset_of_direct_absorption_at_10_per_μm_eV": 4.48, "direct_absorption_at_589_nm_per_μm": 0, "efficiency_of_an_ideal_solar_cell_0.5_μm_thick_by_direct_absorption_percent": 8.2}, "ground_state": {"method": "r²SCAN+U", "program": "dft", "energy_above_hull_meV_per_atom": 62, "magnetic_order": "ferromagnetic", "kind_of_order_is_decided_in_this_method": false}, "notes_on_the_results": {"notes": ["Every transition is moved up by 1.60 eV, which makes the least direct gap 2.65 eV, as in HSE06. The band gap in HSE06 is 2.63 eV, and without phonons nothing is absorbed between the two.", "The transition across r²SCAN+U's least direct gap, at a point near k = (0.29, 0.46, −0.44), is weak: its Kane energy 2|p|²/m is 0.02 eV, as a mean over polarisations. No transition at that point up to 3.0 eV higher has a mean Kane energy of 1 eV.", "The polarisations' onsets lie close together: their spread, from where one reaches 1 per μm to where all do, is 0.03 eV.", "Up to 10 eV, the mean ε₂, smoothed, has peaks of 0.76 at 2.8 eV, 2.7 at 5.4 eV and 2.6 at 8.7 eV.", "The mean index rises by 0.1112 from 656 to 486 nm, for an Abbe number of 8.3, which doesn't count, since the crystal absorbs at or near those wavelengths.", "Sunlight (AM1.5G) offers 4.7 mA/cm² above the band gap of 2.63 eV, of which a film 500 nm thick on a mirror, with no reflection at its front, absorbs 3.9. With only the radiative loss of a perfect absorber with that gap, a film's efficiency would be 8.2%. That is as uncertain as the absorption near the edge.", "The shift exceeds the gap that it corrects, so the strength of the absorption near the edge is uncertain. Where that absorption is strong, the index is uncertain too, even at long wavelengths. In a magnet one shift for all transitions is crude, and those within an ion's own shell, which colour many such crystals, are missing.", "The remaining notes are on the crystal's structure and ground state.", "The magnetic order is undecided, since the lowest states are too close to rank with confidence.", "The gap depends on the order: in r²SCAN+U and on the same k-points, another state, with opposed spins and no net moment, has a gap that is 0.06 eV wider."]}, "run_times": {"this_property": ["HSE06 single point with band energies (18 atoms, 36 k-points, bands at 3 k-points, spin-polarised): 38 s on 16 vCPUs (AMD EPYC).", "r²SCAN+U single point with independent-particle optics, 2 runs (18 atoms, 256 k-points, spin-polarised): 33 s (1 k-point for the optics, 33 empty bands) and 8.8 min (58 empty bands) on 16 vCPUs (AMD EPYC).", "Together these used 2.7 vCPU-hours."]}}